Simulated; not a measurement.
{"formula": "Mg6RuGa2", "space_group": "P-62m", "property": "orbital make-up of the electronic states", "method": {"name": "r²SCAN, with Löwdin's projections of the states", "program": "our DFT code", "known_error": "In our tests on 61 crystals, our DFT code and VASP agreed within 0.05 eV on a centre and 1 point on a share nine times in ten, but another choice of orbitals often changes a share by 10 to 60% of itself, and typically moves a centre by 0.1 eV, or by 0.3 for an early metal's d and 0.7 for a metal's p."}, "notes": ["Our DFT code projects the states on free atoms' orbitals, made orthogonal by Löwdin's method, and our own script averages over energy, so counts and shares are approximate.", "A shell's centre is the mean energy of the middle 80% of its filled states, over all its element's atoms, and its marks are the means around their 10% and 90% points. Its count includes its share of the bonds, so a formally empty shell has one too.", "Energies are from the Fermi level, and states are counted down to −12 eV, or −17 for Ga 4s and Ga 4p. A shell may have gaps between its marks, so its centre is a mean and needn't be a level. Weight in a distant band can pull a mark far out, and the centre too.", "Densities of states are of both spins, and are converged to about 5%, except beside narrow peaks and in dips. Those at the Fermi level are averaged over about 0.1 eV, so beside a steep edge they take in its tail.", "The rest of the states lies in shells that aren't named, such as most elements' outer s, or in no orbital, as between the atoms. Most metals' empty p shells aren't projected on, so their neighbours' counts and shares take in part of that weight.", "The remaining notes are on the crystal's structure and ground state.", "r²SCAN can give a metal moments that are too large, or that the real one lacks, and can choose the wrong order."], "caution": "The crystal's structure or ground state is in some doubt; see the notes after the results.", "structure": {"cell": {"a": 7.94, "c": 3.072}, "sites": [["Mg", "3f", 0.3633, 0, 0], ["Mg", "3g", 0.7178, 0, 0.5], ["Ru", "1a", 0, 0, 0], ["Ga", "2d", "1/3", "2/3", 0.5]], "relaxed_in": "r²SCAN", "starting_structure": "a calculated one from the Alexandria database"}, "values": {"filled_shells": {"Ru 4d": {"electrons_per_atom": 8.0, "centre_eV": -1.84, "lower_mark_eV": -3.1, "upper_mark_eV": -0.8}, "Ga 4s": {"electrons_per_atom": 1.6, "centre_eV": -6.0, "lower_mark_eV": -8.5, "upper_mark_eV": -1.9}, "Ga 4p": {"electrons_per_atom": 3.3, "centre_eV": -2.59, "lower_mark_eV": -5.9, "upper_mark_eV": -0.5}}, "states_at_the_fermi_level_per_eV_per_atom": 0.28, "mean_states_per_eV_per_atom_in_ranges_from_the_fermi_level": {"−1.5 to 0 eV": 0.53, "−0.3 to 0 eV": 0.33, "0 to 0.3 eV": 0.28, "0 to 1.5 eV": 0.35}, "shares_at_the_fermi_level_percent": {"Ga 4p": 42, "Ru 4d": 14, "Ga 4s": 5, "the rest": 39}, "states_at_the_fermi_level_per_eV_per_atom_of_its_element": {"Ru 4d": 0.36, "Ga 4s": 0.064, "Ga 4p": 0.52}}, "ground_state": {"method": "r²SCAN", "program": "our DFT code", "energy_above_hull_meV_per_atom": 61, "magnetic_order": "ferromagnetic"}, "notes_on_the_results": {"notes": ["Within 1.5 eV of the Fermi level the density of states, per eV and atom and averaged over about 0.1 eV, is highest (0.83) at −1.30 eV. It stays above half of that from −2.68 to −0.43 eV, which reaches beyond those 1.5 eV. Within 1.5 eV of the Fermi level it is lowest (0.27) at +0.10 eV.", "The remaining notes are on the crystal's structure and ground state.", "The ground state leaves out spin–orbit coupling, which is strong on Ru, and can change or remove the moments, and with them the order and any gap."]}, "run_times": {"this_property": ["Our DFT code, r²SCAN single point with density of states (9 atoms, 300 k-points, 2,100-point k-mesh for the density of states, spin-polarised): 33 s on 16 vCPUs (AMD EPYC)."]}}